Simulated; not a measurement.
{"formula": "Sr3Pd2Sb3", "space_group": "Cmcm", "property": "optical response and colour of a metal", "method": {"name": "r²SCAN+rVV10", "program": "dft", "known_error": "In our tests on 21 metals, its reflectance near 633 nm missed the measured one by 4 percentage points in the median, but by 19 to 28 in copper, TiN and AuAl₂, and in an earlier test by 38 in VN."}, "notes": ["The spectrum is that of independent particles, without local fields or spin–orbit coupling. The free electrons' damping isn't calculated, but taken as 0.1 eV. The transitions between bands are smeared by 0.1 eV, and their lifetimes, which would smooth peaks and dips, are left out.", "A reflectance is a flat surface's at normal incidence, and the colour is that of its mirror reflection in daylight. They and ε are means over polarisations. The film is free-standing and has that mean ε, and the sunlight is AM1.5G. The sphere is far smaller than the wavelength, and a value for a range is a mean over photon energy. The dip is the lowest clear local minimum from 390 to 750 nm, and its place is only rough.", "The lowest plasmon is taken as the first energy at which ε₁ rises through zero with an ε₂ under 2, or under 5 if that zero is sharp. The strongest peak of energy loss can lie far higher. Over 8 eV ε₁ often grazes zero, so the plasmon can be many eV wide, and another zero could have counted. Its energy hasn't been tested against measurement."], "values": {"unscreened_plasma_energy_of_free_electrons_eV": 2.59, "least_unscreened_plasma_energy_over_polarisations_eV": 2.16, "polarisation_of_plasmon_and_onset": "along a", "lowest_plasmon_eV": 12.72, "interband_onset_eV": null, "reflectance_percent": {"450 nm": 39, "550 nm": 40, "633 nm": 41, "650 nm": 42}, "permittivity_at_633_nm": {"ε1": 5.6, "ε2": 13}, "dip_in_reflectance": {"wavelength_nm": 500, "reflectance_percent": 33}, "interband_ε2": {"0.5 eV": 13, "0.75 eV": 12, "1 eV": 9.1, "1.25 eV": 7.7, "1.5 eV": 12, "2 eV": 13, "3 eV": 12, "5 eV": 6.7}, "colour_CIELAB": {"L*": 69, "a*": 5, "b*": 1, "C*": 5}, "sunlight_absorbed_by_an_opaque_piece_percent": 60, "daylight_through_a_10_nm_film_percent": 39, "width_of_hyperbolic_range_eV": 0.0, "absorption_of_a_small_sphere_in_water_um2_per_um3": {"400 to 700 nm": 15, "700 to 1350 nm": 5.8}, "mean_interband_ε2_from_800_to_2500_nm": 11}, "structure": {"cell": {"a": 4.734, "b": 11.429, "c": 15.817}, "sites": [["Sr", "4c", 0, 0.1283, 0.25], ["Sr", "8f", 0, 0.4103, 0.1096], ["Pd", "8f", 0, 0.2982, 0.5965], ["Sb", "4c", 0, 0.8274, 0.25], ["Sb", "8f", 0, 0.1222, 0.0362]], "relaxed_in": "r²SCAN+rVV10", "starting_structure": "a calculated one from the Alexandria database"}, "ground_state": {"method": "r²SCAN+rVV10", "program": "dft", "energy_above_hull_meV_per_atom": 13, "magnetic_order": "none"}, "notes_on_the_results": {"notes": ["The free electrons' plasma energy is 2.59 eV (3.1 along a, 2.4 along b and 2.2 along c). The plasmon is given for light polarised along a, where the crystal conducts best. That polarisation's ε₁ first rises through zero at 0.96 eV, but with an ε₂ of 7.7 that is too damped to count as a plasmon. The lowest zero that is sharp, or has little loss, is the plasmon at 12.72 eV.", "Up to 8 eV, the mean ε₂ of the transitions between bands has local peaks of 15 at 1.8 eV and 13 at 2.9 eV. For light polarised along a, the ε₂ of the transitions between bands is already over 1 at 0.3 eV, the lowest energy that is looked at, so no onset is given. A clear window, in which it stays under 1 just above the plasmon, is looked for only where the plasmon lies under 5 eV.", "At 633 nm, by axis, ε is 6.0 + 8.8i along a, 4.1 + 16i along b and 6.7 + 15i along c. Depending on the polarisation, it reflects 34% along a, 46% along b and 43% along c, a contrast of 12 points.", "Between 0.5 and 5 eV, a small sphere of it in water absorbs with its most prominent peak at 2.36 eV, where its cross-section for each volume is 17 μm² per μm³ and ε is −0.21 + 8.9i for the polarisation that absorbs most. By 5 eV that cross-section has risen further, to 61. The sphere's plasmon needs ε₁ near −3.5 and a small ε₂.", "From 4.43 eV to 5.40 eV, ε₁ is negative for one polarisation and positive for another, and that is the widest of several such stretches. But to count as hyperbolic it has to be larger in size than ε₂ in both, and no such range is 0.05 eV wide. Within that stretch it comes nearest at 4.75 eV, where ε is 0.96 + 7.7i along a, −0.87 + 6.8i along b and −0.15 + 7.5i along c."]}, "run_times": {"this_property": ["r²SCAN+rVV10 single point with independent-particle optics (16 atoms, 160 k-points, 40-point k-mesh for the optics, 279 bands, k·p interpolation between the k-points): 82 s on 16 vCPUs (AMD EPYC)."]}}